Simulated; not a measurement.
{"formula": "ZnSb", "space_group": "Pbca", "property": "the elastic constants, and the bulk, shear and Young's moduli", "method": {"name": "small strains, starting from the crystal as relaxed in LDA", "program": "our DFT code", "run_in": "LDA", "as_run": ["Our DFT code strained the relaxed crystal, in LDA."], "in_general": "The cell is strained slightly along each independent direction, its atoms are relaxed, and the elastic constants are read from the stresses, in the ground state's own method and magnetic order. The moduli are Hill's means for a dense polycrystal at 0 K. They say how a perfect crystal gives at first, and nothing of when it yields or breaks. Our DFT code, VASP or ABINIT gives the forces and stresses, and our own scripts fit the constants to them. Outside our DFT code they also relax the atoms, and they correct VASP's stress for its cutoff."}, "notes": ["Our DFT code strained the relaxed crystal, in LDA."], "structure": {"cell": {"a": 6.092, "b": 7.574, "c": 7.97}, "sites": [["Zn", "8c", 0.0389, 0.1035, 0.1257], ["Sb", "8c", 0.1428, 0.5849, 0.8892]], "relaxed_in": "LDA", "starting_structure": "a measured one from the Crystallography Open Database"}, "values": {"bulk_modulus_in_GPa": 62, "shear_modulus_in_GPa": 35, "Young's_modulus_in_GPa": 88}, "notes_on_the_results": {"notes": ["Elastic constants in GPa (atoms relaxed under strains of about 1%, x along a and y in the plane of a and b): C₁₁ = 108, C₁₂ = 37.6, C₁₃ = 38.7, C₂₂ = 119, C₂₃ = 35.3, C₃₃ = 107, C₄₄ = 21.8, C₅₅ = 46.9, C₆₆ = 37.3.", "A polycrystal, by Hill's mean: bulk modulus 61.9 GPa, shear modulus 34.9 GPa, Young's modulus 88.0 GPa, Poisson's ratio 0.26."]}, "run_times": {"this_calculation": ["Our DFT code, LDA relaxation in a fixed cell for the elastic constants, 6 runs (16 atoms, 891 k-points): from 1.9 min (5 steps) to 3.7 min (6 steps) on 16 vCPUs (AMD EPYC), summing to 16 min."]}}